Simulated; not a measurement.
{"formula": "Cd2TeSe", "space_group": "P-4m2", "property": "Seebeck coefficient against doping and temperature", "of": {"carriers": "holes"}, "method": {"name": "Boltzmann equation at a constant relaxation time, on r²SCAN's bands with spin–orbit coupling and without rVV10", "program": "The DFT code and BoltzTraP2 26.3.1", "known_error": "In our tests on 18 doped crystals with gaps under 1 eV in r²SCAN, it missed 76 measured coefficients by 24 μV/K in the median, and nine in ten by under 100."}, "notes": ["BoltzTraP2 interpolated the bands from 130 k-points that symmetry leaves distinct, and misses further points near the edges by about 1 meV.", "Each mass is that of one parabolic band with as many holes and the same conductivity or Seebeck coefficient. Those are of the holes alone, and count the undoped crystal's own among them.", "The values without an axis are for grains of all orientations side by side.", "While one sign of carrier conducts, the coefficient depends on how the relaxation time changes with energy, and not on its length. The second set of values has scattering in proportion to the density of states, which in doped crystals missed measurements by more, nearly always falling short, and sometimes had the wrong sign.", "Doping only moves the Fermi level in the static crystal's bands, which is crude at 10²¹ per cm³. Phonon drag and polarons are left out, and whether the crystal can be so doped or so heated isn't calculated.", "The remaining notes are on the crystal's structure and ground state.", "Without spin–orbit coupling, a narrow gap in r²SCAN+rVV10 of a compound of Sb, Te, Hg or Tl can be too wide as well as too narrow.", "With spin–orbit coupling a gap in r²SCAN+rVV10 is usually too narrow, so it needn't be nearer the real one than the gap without."], "caution": "Some of these results are doubtful; see the notes after them.", "structure": {"cell": {"a": 4.47, "c": 6.284}, "sites": [["Cd", "2g", 0, 0.5, 0.2679], ["Te", "1a", 0, 0, 0], ["Se", "1c", 0.5, 0.5, 0.5]], "relaxed_in": "r²SCAN+rVV10", "starting_structure": "a calculated one from the Materials Project"}, "values": {"net_doping_per_cm3": [1e+18, 1e+19, 1e+20, 1e+21], "seebeck_coefficient_microvolt_per_K": {"300 K": [430, 251, 120, 36], "600 K": [570, 376, 199, 76], "900 K": [468, 445, 259, 115]}, "seebeck_coefficient_with_scattering_by_density_of_states_microvolt_per_K": {"300 K": [303, 132, 60, 6], "600 K": [444, 262, 116, 20], "900 K": [-353, 296, 165, 39]}, "seebeck_coefficient_by_axis_microvolt_per_K": {"a": {"300 K": [419, 242, 118, 37], "600 K": [566, 372, 199, 80], "900 K": [478, 446, 261, 122]}, "c": {"300 K": [463, 275, 123, 33], "600 K": [580, 384, 200, 67], "900 K": [446, 442, 253, 97]}}, "conductivity_over_relaxation_time_1e18_per_ohm_m_s": {"300 K": [0.049, 0.46, 3.9, 31], "600 K": [0.04, 0.4, 3.7, 31], "900 K": [0.043, 0.36, 3.5, 29]}, "conductivity_over_relaxation_time_by_axis_1e18_per_ohm_m_s": {"a": {"300 K": [0.056, 0.5, 4.0, 33], "600 K": [0.042, 0.42, 3.9, 32], "900 K": [0.044, 0.38, 3.6, 31]}, "c": {"300 K": [0.037, 0.37, 3.6, 29], "600 K": [0.035, 0.35, 3.4, 27], "900 K": [0.039, 0.32, 3.2, 25]}}, "undoped_seebeck_coefficient_microvolt_per_K": {"600 K": -479, "900 K": -318}, "undoped_seebeck_coefficient_with_scattering_by_density_of_states_microvolt_per_K": {"600 K": -639, "900 K": -422}, "undoped_seebeck_coefficient_by_axis_microvolt_per_K": {"a": {"600 K": -465, "900 K": -308}, "c": {"600 K": -505, "900 K": -338}}, "undoped_conductivity_over_relaxation_time_1e18_per_ohm_m_s": {"600 K": 0.0019, "900 K": 0.042}, "undoped_conductivity_over_relaxation_time_by_axis_1e18_per_ohm_m_s": {"a": {"600 K": 0.0019, "900 K": 0.042}, "c": {"600 K": 0.0019, "900 K": 0.042}}, "undoped_carriers_of_each_sign_per_cm3": {"600 K": 6400000000000000.0, "900 K": 1.6e+17}, "fermi_level_below_the_valence_band_top_eV": {"300 K": [-0.05, 0.01, 0.1, 0.34], "600 K": [-0.19, -0.07, 0.07, 0.33], "900 K": [-0.35, -0.17, 0.02, 0.3]}, "conductivity_mass_in_electron_masses": {"300 K": [0.57, 0.61, 0.72, 0.89], "600 K": [0.71, 0.71, 0.76, 0.92], "900 K": [0.78, 0.79, 0.81, 0.96]}, "seebeck_mass_in_electron_masses": {"300 K": [0.61, 0.68, 0.97, 1.2], "600 K": [0.91, 0.93, 1.0, 1.3], "900 K": [1.1, 1.1, 1.1, 1.4]}, "highest_power_factor_over_relaxation_time_1e10_W_per_m_K2_s": {"300 K": 5.8, "600 K": 18, "900 K": 39}, "doping_at_that_power_factor_per_cm3": {"300 K": 2e+20, "600 K": 4e+20, "900 K": 1e+21}, "seebeck_coefficient_at_that_power_factor_microvolt_per_K": {"300 K": 98, "600 K": 116, "900 K": 115}, "with_a_coefficient_of_at_least_100_microvolt_per_K": {"highest_power_factor_over_relaxation_time_1e10_W_per_m_K2_s": {"300 K": 5.8}, "doping_at_that_power_factor_per_cm3": {"300 K": 1e+20}, "seebeck_coefficient_at_that_power_factor_microvolt_per_K": {"300 K": 101}}, "gap_of_these_bands_eV": 0.75}, "ground_state": {"method": "r²SCAN+rVV10", "program": "dft", "energy_above_hull_meV_per_atom": 15, "magnetic_order": "none"}, "notes_on_the_results": {"notes": ["The undoped crystal's own electrons and holes change the coefficient by 10 μV/K or more up to 10¹⁸ per cm³ at 900 K, and the second set's often at heavier doping and lower temperature too. Those values hang on the gap, and on giving electrons and holes the same relaxation time. r²SCAN usually makes a gap too narrow. HSE06 gives these bands a gap of 1.11 eV.", "The bands have a gap of 0.75 eV, against a gap of 0.97 eV without spin–orbit coupling.", "Within 0.3 eV of their top, the valence bands have maxima at Γ (one valley) and at Γ (one valley, 0.08 eV lower).", "The undoped values hang on the gap, and the coefficient above all on the assumption that electrons and holes have the same relaxation time. At 600 K they hold only for a perfect crystal, since a real one's defects can outnumber so few carriers. At 300 K the gap is too wide for the sums to give them.", "The highest power factor is sought among the dopings of 10¹⁷ to 10²¹ per cm³ that give the coefficient the carriers' own sign, and leave the Fermi level within 0.5 eV of the gap. At 900 K it is still rising at one of those limits. At 300 K its coefficient is under 100 μV/K in size, so the carriers' own conduction of heat would leave a poor thermoelectric."]}, "run_times": {"this_property": ["r²SCAN single point, 2 runs (4 atoms): 7 s (72 k-points) and 9 s (294 k-points) on 4 vCPUs (AMD EPYC).", "r²SCAN single point with band energies, 2 runs (4 atoms, 245 k-points): 7 s (bands at 3 k-points) and 16 s (bands at 100 k-points) on 4 vCPUs (AMD EPYC).", "r²SCAN+SOC single point with band energies, 3 runs (4 atoms, 150 k-points): from 16 s (bands at 17 k-points) to 23 s (bands at 40 k-points) on 4 vCPUs (AMD EPYC), summing to 61 s.", "r²SCAN+SOC single point with band energies (4 atoms, 150 k-points, bands at 64 k-points): 14 s on 16 vCPUs (AMD EPYC).", "BoltzTraP2, band interpolation and Boltzmann transport (4 atoms, 8 bands, 130 irreducible k-points): 15 s on 4 vCPUs (AMD EPYC).", "BoltzTraP2, band interpolation and search for valleys (4 atoms, 8 bands, 130 irreducible k-points): 14 s on 4 vCPUs (AMD EPYC).", "Together these used 12 vCPU-minutes."]}}